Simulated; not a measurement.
{"conductor": "NiAl (CsCl type)", "boundary": "Σ3 (111)[1-10] symmetric tilt boundary", "disorientation_deg": 60.0, "guest": "Si in place of Al", "series": ["The resistance that guests add to the Σ3 (111)[1-10] symmetric tilt boundary of NiAl (CsCl type)", "The resistance that Si adds to conductors' grain boundaries"], "method": "Landauer transmission at zero bias between two semi-infinite perfect crystals, from plane-wave PAW DFT in our DFT code, in r²SCAN, PBEsol and LAK (the meta-GGA of Lebeda, Aschebrock and Kümmel), all on one structure. The junction's potential comes from a slab of 61 atoms, with about 15 Å or more of each crystal, k-points that span 38 Å or more, a Gaussian smearing of 0.1 eV and no search for lower electronic states. Each crystal's potential comes from a bulk run of its own. The plane waves fade out smoothly around 480 eV in r²SCAN, 360 eV in PBEsol and 570 eV in LAK. The conductance per area, G, is averaged over the electrons' energies at 300 K, with the atoms at rest, and is summed over 1,189 inequivalent k-points in r²SCAN, which the program refined. With G₁ and G₂ the perfect crystals' ballistic conductances, the specific resistance is 1/G − (1/G₁ + 1/G₂)/2, a formula that takes the arriving electrons' directions to be randomised. 1 fΩ m² is 10⁻¹⁵ Ω m². Those sizes and methods are of the cell with 7.04 guests per nm². The clean boundary has the same cutoffs, in its own repeat.", "structure_found_by": "The clean boundary is flat, ordered and at 0 K. 665 trials on interatomic potentials, ranked by the learned potential PET-MAD, proposed its forms, at the crystal's own composition. r²SCAN relaxed the best in a periodic bicrystal, whose boundaries are about 14 Å apart, and this is the lowest that ended soundly, or the simplest that ties with it. It was then set between two perfect crystals at r²SCAN's lattice, which were held at the offset of that bicrystal's grains, and r²SCAN relaxed the 21 Å between them again, in a slab with about 7 Å or more of each. At 1.76 guests per nm², a learned potential proposed the guest's sites, r²SCAN relaxed 3 of them, and the lowest sound one was taken. Each denser cell starts from that site in a smaller repeat, with no new search, so it needn't be the lowest form at its coverage, and whether it would form wasn't calculated. Every cell was relaxed as a bicrystal with guests at one of its two boundaries, whose grains could part and slide, and then between perfect crystals as the clean one was. The guests are an ordered array, and not a random one. The dilute guest had no moment over 0.1 μB, so no cell has spin.", "tests": "On 15 ordered grain boundaries in 11 conductors, 25 Å of each crystal in the slab changed the resistance by at most 0.5%. Relaxing a region about 10 Å thicker around each of those boundaries changed its resistance by at most 2%. As a second code, SIESTA with TBtrans repeated 200 of our smaller ordered boundaries in PBEsol, on the same structures and by the same formula. Of those, 95 had a guest, and 183 were drawn at random. It gave no result on 2 more. Our DFT code's whole resistance differed from SIESTA's by a median 1.3%, and by at most 20%. In seven null tests, in which the guest was the host's own atom in a shaken supercell, the resistance came within 1.5% of the clean boundary's, and our margin for a real change is twice that. Without the refined run, what the guests add in the main method moved by a median 0.2% of the clean boundary's resistance, and by at most 3%, in 51 cells of 19 cases. A null test at copper's coherent twin was then 3.6% off, so without that run the margin is 7% at a boundary that reflects under a tenth.", "lab_check": "We found no usable measurement of what a known amount of an impurity adds to a boundary's resistance. On elemental metals' clean boundaries this method missed its lab check, as in earlier studies, since real polycrystals resisted up to several times as much.", "the_dilute_site": {"about": "In r²SCAN, PBEsol and RPBE, on r²SCAN's structures, scaled to each method's lattice, at a fixed length and at 0 K. A negative energy favours the boundary over the guest's lowest such site in the bulk. In 20 tests, twice the area moved such an energy by about 0.04 eV on average (3 to 6% of the mean size), and by 0.2 eV at most. The lab check above isn't of these energies.", "sort": "in place of Al", "distance_from_the_boundary's_plane_A": 1.88, "segregation_energy_eV": {"r²SCAN": -0.17, "PBEsol": -0.15, "RPBE": -0.16}}, "by_coverage": [{"guests_per_nm2": 1.76, "guests'_spacing_along_their_rows_and_between_those_A": [8.1, 7.0], "doubts": ["Some of these results are doubtful; see the notes after them."], "results": {"r²SCAN": {"specific_resistance_fOhm_m2": 0.731, "conductance_per_fOhm_m2": 0.6038, "perfect_crystal's_ballistic_conductance_per_fOhm_m2": 1.08, "percent_of_channels_reflected": 44.1, "program's_estimate_of_the_k_sum's_error_in_the_conductance_percent": 0.7}, "PBEsol": {"specific_resistance_fOhm_m2": 0.71, "conductance_per_fOhm_m2": 0.6127, "perfect_crystal's_ballistic_conductance_per_fOhm_m2": 1.08, "percent_of_channels_reflected": 43.5, "program's_estimate_of_the_k_sum's_error_in_the_conductance_percent": 0.7}, "LAK": {"specific_resistance_fOhm_m2": 0.75, "conductance_per_fOhm_m2": 0.5963, "perfect_crystal's_ballistic_conductance_per_fOhm_m2": 1.08, "percent_of_channels_reflected": 44.7, "program's_estimate_of_the_k_sum's_error_in_the_conductance_percent": 0.7}}, "clean_boundary's_specific_resistance_fOhm_m2": {"r²SCAN": 0.7, "PBEsol": 0.679, "LAK": 0.718}, "added_resistance_fOhm_m2": {"r²SCAN": 0.031, "PBEsol": 0.03, "LAK": 0.032}, "added_as_percent_of_the_clean": {"r²SCAN": 4, "PBEsol": 4, "LAK": 4}, "agreement": "All 3 methods with a value have it raise the resistance, by 4%.", "in_r²SCAN": {"guest's_neighbours_within_1.25_times_its_shortest_bonds_A": {"Ni": [2.33, 2.33, 2.33, 2.38, 2.41, 2.41, 2.41], "Al": [2.89, 2.89, 2.89]}, "widening_over_the_clean_boundary_A": -0.01, "grains'_slide_from_the_start_A": 0.0, "largest_change_in_a_distance_under_3.5_A_from_the_start_A": 0.0, "guest's_Bader_charge_e": 0.26}, "notes_on_the_results": {"doubts": ["In r²SCAN and PBEsol and LAK this cell or the clean one lacks the second, refined self-consistent run, so their difference is less sure."]}}, {"guests_per_nm2": 3.52, "guests'_spacing_along_their_rows_and_between_those_A": [4.0, 7.0], "doubts": ["Some of these results are doubtful; see the notes after them."], "results": {"r²SCAN": {"specific_resistance_fOhm_m2": 0.786, "conductance_per_fOhm_m2": 0.5842, "perfect_crystal's_ballistic_conductance_per_fOhm_m2": 1.08, "percent_of_channels_reflected": 45.9, "program's_estimate_of_the_k_sum's_error_in_the_conductance_percent": 0.7}, "PBEsol": {"specific_resistance_fOhm_m2": 0.764, "conductance_per_fOhm_m2": 0.5931, "perfect_crystal's_ballistic_conductance_per_fOhm_m2": 1.08, "percent_of_channels_reflected": 45.3, "program's_estimate_of_the_k_sum's_error_in_the_conductance_percent": 0.7}, "LAK": {"specific_resistance_fOhm_m2": 0.801, "conductance_per_fOhm_m2": 0.5786, "perfect_crystal's_ballistic_conductance_per_fOhm_m2": 1.08, "percent_of_channels_reflected": 46.4, "program's_estimate_of_the_k_sum's_error_in_the_conductance_percent": 0.7}}, "clean_boundary's_specific_resistance_fOhm_m2": {"r²SCAN": 0.7, "PBEsol": 0.679, "LAK": 0.718}, "added_resistance_fOhm_m2": {"r²SCAN": 0.086, "PBEsol": 0.084, "LAK": 0.083}, "added_as_percent_of_the_clean": {"r²SCAN": 12, "PBEsol": 12, "LAK": 12}, "agreement": "All 3 methods with a value have it raise the resistance, by 12%.", "in_r²SCAN": {"guest's_neighbours_within_1.25_times_its_shortest_bonds_A": {"Ni": [2.32, 2.38, 2.38, 2.38, 2.38, 2.43, 2.43], "Al": [2.89, 2.89, 2.9]}, "widening_over_the_clean_boundary_A": 0.0, "grains'_slide_from_the_start_A": 0.02, "largest_change_in_a_distance_under_3.5_A_from_the_start_A": 0.05, "guest's_Bader_charge_e": 0.2}, "notes_on_the_results": {"doubts": ["In r²SCAN and PBEsol and LAK this cell or the clean one lacks the second, refined self-consistent run, so their difference is less sure."]}}, {"guests_per_nm2": 7.04, "guests'_spacing_along_their_rows_and_between_those_A": [4.0, 3.5], "doubts": ["Some of these results are doubtful; see the notes after them."], "results": {"r²SCAN": {"specific_resistance_fOhm_m2": 0.913, "conductance_per_fOhm_m2": 0.5438, "perfect_crystal's_ballistic_conductance_per_fOhm_m2": 1.08, "percent_of_channels_reflected": 49.6, "program's_estimate_of_the_k_sum's_error_in_the_conductance_percent": 0.7}, "PBEsol": {"specific_resistance_fOhm_m2": 0.892, "conductance_per_fOhm_m2": 0.5511, "perfect_crystal's_ballistic_conductance_per_fOhm_m2": 1.08, "percent_of_channels_reflected": 49.1, "program's_estimate_of_the_k_sum's_error_in_the_conductance_percent": 0.6}, "LAK": {"specific_resistance_fOhm_m2": 0.919, "conductance_per_fOhm_m2": 0.5414, "perfect_crystal's_ballistic_conductance_per_fOhm_m2": 1.08, "percent_of_channels_reflected": 49.8, "program's_estimate_of_the_k_sum's_error_in_the_conductance_percent": 0.7}}, "clean_boundary's_specific_resistance_fOhm_m2": {"r²SCAN": 0.7, "PBEsol": 0.679, "LAK": 0.718}, "added_resistance_fOhm_m2": {"r²SCAN": 0.213, "PBEsol": 0.213, "LAK": 0.201}, "added_as_percent_of_the_clean": {"r²SCAN": 30, "PBEsol": 31, "LAK": 28}, "agreement": "All 3 methods with a value have it raise the resistance, by 28% to 31%.", "in_r²SCAN": {"guest's_neighbours_within_1.25_times_its_shortest_bonds_A": {"Ni": [2.4, 2.42, 2.42, 2.42, 2.43, 2.43, 2.43], "Al": [2.89, 2.89, 2.89, 3.0, 3.0, 3.0]}, "widening_over_the_clean_boundary_A": 0.01, "grains'_slide_from_the_start_A": 0.01, "largest_change_in_a_distance_under_3.5_A_from_the_start_A": 0.1, "guest's_Bader_charge_e": 0.09}, "notes_on_the_results": {"doubts": ["In r²SCAN and PBEsol and LAK this cell or the clean one lacks the second, refined self-consistent run, so their difference is less sure."]}}], "the_boundary": {"about": "In r²SCAN, for the clean boundary in the periodic bicrystal. A bond joins unlike atoms within 3.1 Å. An atom is disturbed if its neighbours lie, as a root mean square, over a tenth of the shortest bond from their places in either grain.", "lattice_constants_A": [2.864, 2.864, 2.864], "energy_J_m2": 0.834, "excess_volume_A3_per_A2": 0.34, "repeat's_area_A2": 14.2, "the_boundary's_plane_is": "a mirror", "disturbed_atoms_per_nm2": 35.2, "net_bonds_missing_per_nm2": 14.1, "shortest_distances_A": {"bicrystal": {"Al–Al": 2.83, "Al–Ni": 2.34, "Ni–Ni": 2.36}, "bulk": {"Al–Al": 2.86, "Al–Ni": 2.48, "Ni–Ni": 2.86}}}, "structure_at_7.04_guests_per_nm2": {"guest's_place_among_the_atoms_between_counted_from_0": 10, "repeat_in_the_plane_A": [[4.05, 0.0, 0.0], [2.025, 3.5074, 0.0]], "lower_crystal": {"fills_the_heights_below_A": 3.059, "vectors_A": [[-2.025, 3.5074, 0.0], [-4.05, 0.0, 0.0], [-2.025, 1.1691, 1.6534]], "atoms_A": [["Ni", 3.043, 1.76, 4.299], ["Al", 3.043, 1.76, 6.779]]}, "atoms_between_A": [["Al", 5.068, 2.929, 3.472], ["Ni", 3.043, 1.76, 4.304], ["Al", 1.018, 0.591, 5.121], ["Ni", 5.068, 2.929, 5.957], ["Al", 3.043, 1.76, 6.79], ["Ni", 1.018, 0.591, 7.58], ["Al", 5.068, 2.929, 8.445], ["Ni", 3.043, 1.76, 9.309], ["Al", 1.018, 0.591, 10.012], ["Ni", 5.069, 2.929, 11.054], ["Si", 3.044, 1.76, 11.709], ["Ni", 1.019, 0.591, 12.35], ["Al", 5.069, 2.929, 13.593], ["Ni", 1.019, 0.591, 14.763], ["Al", 3.044, 1.76, 15.337], ["Ni", 5.069, 2.929, 16.163], ["Al", 1.019, 0.591, 17.107], ["Ni", 3.044, 1.76, 17.853], ["Al", 5.069, 2.929, 18.703], ["Ni", 1.019, 0.591, 19.556], ["Al", 3.044, 1.76, 20.351], ["Ni", 5.068, 2.929, 21.199], ["Al", 1.018, 0.591, 22.018], ["Ni", 3.043, 1.76, 22.838], ["Al", 5.068, 2.929, 23.674]], "upper_crystal": {"fills_the_heights_above_A": 24.081, "vectors_A": [[2.025, -3.5074, 0.0], [4.05, 0.0, 0.0], [2.025, -1.1691, 1.6534]], "atoms_A": [["Ni", 3.044, 1.76, 17.881], ["Al", 3.044, 1.76, 20.361]]}}, "run_times": ["r²SCAN relaxation between two leads, in our DFT code, 2 runs (41 atoms): 14 to 109 s each on 16 vCPUs (AMD EPYC, Intel Xeon 6975P-C).", "r²SCAN relaxation of a bicrystal and its third vector, in our DFT code (128 atoms): 11 s on one H100.", "r²SCAN relaxation of a bicrystal and its third vector, in our DFT code (128 atoms): 12 s on 32 vCPUs (AMD EPYC).", "r²SCAN relaxation between two leads, in our DFT code, 2 runs (82 to 164 atoms): 104 to 232 s each on 32 vCPUs (AMD EPYC 9755, Intel Xeon).", "r²SCAN transmission in our DFT code, 2 runs (122 to 244 atoms): 2,216 to 3,727 s each on 32 vCPUs (AMD EPYC, AMD EPYC 9755).", "PBEsol transmission in our DFT code, 2 runs (122 to 244 atoms): 716 to 2,467 s each on 32 vCPUs (AMD EPYC).", "LAK transmission in our DFT code, 2 runs (122 to 244 atoms): 1,691 to 3,837 s each on 32 vCPUs (AMD EPYC, Intel Xeon).", "r²SCAN transmission in our DFT code, 2 runs (61 atoms): 159 to 527 s each on 16 vCPUs (AMD EPYC, Intel Xeon 6975P-C).", "PBEsol transmission in our DFT code, 2 runs (61 atoms): 201 to 656 s each on 16 vCPUs (AMD EPYC, Intel Xeon).", "LAK transmission in our DFT code, 2 runs (61 atoms): 148 to 1,510 s each on 16 vCPUs (AMD EPYC, Intel Xeon Platinum 8488C).", "r²SCAN relaxation of a bicrystal and its third vector, in our DFT code, 4 runs (32 to 64 atoms): 16 to 112 s each on 16 vCPUs (Intel Xeon, Intel Xeon 6975P-C)."]}